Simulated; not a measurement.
{"formula": "HfTiNi4Al2", "space_group": "P-6m2", "property": "plasma frequency and Fermi velocity", "method": {"name": "r²SCAN", "program": "The DFT code and BoltzTraP2 26.3.1", "known_error": "In our tests on 28 metals, its plasma frequencies missed the measured ones by 13% in the median and were mostly too high, most of all in the magnets Fe and FeSn, at 1.7 and 2.6 times the measured."}, "notes": ["BoltzTraP2 interpolated the bands from 918 irreducible k-points. The sums over the Fermi surface are at 300 K, without spin–orbit coupling. The plasma frequency is Drude's, unscreened. All electrons are taken to have one mean free path λ, which isn't calculated. Correlations that make electrons heavier are left out."], "values": {"plasma_frequency_eV": 4.17, "rms_fermi_velocity_1e5_m_per_s": 3.7, "resistivity_times_mean_free_path_1e-16_ohm_m2": 11.1, "lowest_plasma_frequency_eV": 3.43, "highest_plasma_frequency_eV": 4.49, "resistivity_times_mean_free_path_along_best_axis_1e-16_ohm_m2": 9.66, "resistivity_times_mean_free_path_along_worst_axis_1e-16_ohm_m2": 15.9}, "structure": {"cell": {"a": 4.022, "c": 7.78}, "sites": [["Hf", "1a", 0, 0, 0], ["Ti", "1d", "1/3", "2/3", 0.5], ["Ni", "2g", 0, 0, 0.3415], ["Ni", "2h", "1/3", "2/3", 0.1711], ["Al", "2i", "2/3", "1/3", 0.2646]], "relaxed_in": "r²SCAN", "starting_structure": "a calculated one from the Open Quantum Materials Database"}, "ground_state": {"method": "r²SCAN", "program": "dft", "energy_above_hull_meV_per_atom": 35, "magnetic_order": "none"}, "notes_on_the_results": {"notes": ["The plasma frequency is 4.49 eV in the ab plane and 3.43 along c, with a root mean square of 4.17. On their own k-mesh, these sums have 0.66 states per eV and atom at the Fermi level.", "The resistivity times λ is 9.66 × 10⁻¹⁶ Ω m² in the ab plane and 15.9 along c, with a harmonic mean of 11.1."]}, "run_times": {"this_property": ["r²SCAN single point with band energies, 2 runs (8 atoms, 500 k-points): 31 s (bands at 76 k-points) and 43 s (bands at 150 k-points) on 4 vCPUs (Intel Xeon).", "r²SCAN single point with band energies, 5 runs (8 atoms, 500 k-points): from 10 s (bands at 320 k-points) to 19 s (bands at 918 k-points) on 16 vCPUs, summing to 72 s.", "BoltzTraP2, band interpolation and Boltzmann transport, 4 runs (8 atoms, 5 bands): from 4 s (76 irreducible k-points) to 9 s (918 irreducible k-points) on 4 vCPUs (AMD EPYC), summing to 21 s.", "Together these used 26 vCPU-minutes."]}}